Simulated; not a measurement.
{"formula": "C7H3F3O2", "space_group": "P2_1/c", "property": "orbital make-up of the electronic states", "method": {"name": "r²SCAN+rVV10, with Löwdin's projections of the states", "program": "our DFT code", "known_error": "In our tests on 61 crystals, our DFT code and VASP agreed within 0.05 eV on a centre and 1 point on a share nine times in ten, but another choice of orbitals often changes a share by 10 to 60% of itself, and typically moves a centre by 0.1 eV, or by 0.3 for an early metal's d and 0.7 for a metal's p."}, "notes": ["Our DFT code projects the states on free atoms' orbitals, made orthogonal by Löwdin's method, and our own script averages over energy, so counts and shares are approximate.", "A shell's centre is the mean energy of the middle 80% of its filled states, over all its element's atoms, and its marks are the means around their 10% and 90% points. Its count includes its share of the bonds, so a formally empty shell has one too.", "Energies are from the valence-band top, and states are counted down to −12 eV. A shell may have gaps between its marks, so its centre is a mean and needn't be a level. Weight in a distant band can pull a mark far out, and the centre too.", "The shares of the highest filled and the lowest empty state are means over any states that are degenerate with them. Those within 0.3 eV can differ, since a flatter band nearby can outweigh that state.", "The rest of the states lies in shells that aren't named, such as most elements' outer s, or in no orbital, as between the atoms.", "The remaining notes are on the crystal's structure and ground state.", "In a crystal of molecules, the gap in r²SCAN+rVV10 was typically 35 to 45% narrower than by G₀W₀ in our tests."], "caution": "Some of these results are doubtful; see the notes after them.", "structure": {"cell": {"a": 5.024, "b": 5.061, "c": 23.856, "beta": 97.28}, "sites": [["C", "4e", 0.0702, 0.063, 0.1442], ["C", "4e", 0.0727, 0.593, 0.5958], ["C", "4e", 0.1081, 0.1956, 0.412], ["C", "4e", 0.1108, -0.0137, 0.8179], ["C", "4e", 0.2532, 0.548, 0.5527], ["C", "4e", 0.2862, 0.1412, 0.3738], ["C", "4e", 0.2861, 0.198, 0.8269], ["H", "4e", 0.1051, 0.0737, 0.4493], ["H", "4e", 0.4264, 0.5212, 0.8801], ["H", "4e", 0.5278, 0.174, 0.0291], ["O", "4e", 0.2596, 0.7034, 0.5129], ["O", "4e", 0.4018, 0.1652, 0.0592], ["F", "4e", 0.1125, 0.6664, 0.2726], ["F", "4e", 0.2415, 0.261, 0.1572], ["F", "4e", 0.4543, 0.2574, 0.2892]], "relaxed_in": "r²SCAN+rVV10", "starting_structure": "a measured one from the Crystallography Open Database"}, "values": {"filled_shells": {"C 2p": {"electrons_per_atom": 2.5, "centre_eV": -5.04, "lower_mark_eV": -9.8, "upper_mark_eV": -0.3}, "H 1s": {"electrons_per_atom": 0.6, "centre_eV": -6.04, "lower_mark_eV": -10.4, "upper_mark_eV": -3.0}, "O 2p": {"electrons_per_atom": 4.7, "centre_eV": -3.9, "lower_mark_eV": -8.6, "upper_mark_eV": -1.1}, "F 2p": {"electrons_per_atom": 5.3, "centre_eV": -5.63, "lower_mark_eV": -8.9, "upper_mark_eV": -2.7}}, "shares_within_0.3_eV_of_the_valence_band_top_percent": {"C 2p": 79, "F 2p": 17, "O 2p": 3, "the rest": 1}, "shares_within_0.3_eV_of_the_conduction_band_bottom_percent": {"C 2p": 75, "O 2p": 17, "F 2p": 4, "the rest": 4}, "shares_of_the_highest_filled_state_percent": {"C 2p": 73, "F 2p": 19, "O 2p": 7, "the rest": 1}, "shares_of_the_lowest_empty_state_percent": {"C 2p": 73, "O 2p": 17, "F 2p": 3, "the rest": 6}}, "ground_state": {"method": "r²SCAN+rVV10", "program": "our DFT code", "energy_above_hull_meV_per_atom": 266, "magnetic_order": "none"}, "notes_on_the_results": {"notes": ["What a shell has below the lowest energy that is counted, as in the 2s bands of N, O and F, is left out, so its count can be short. That limit may run through a band here, so the marks and centres of H 1s may depend on it.", "The remaining notes are on the crystal's structure and ground state.", "Its volume ends 7% smaller than in the measured structure from which it began. The calculation leaves out thermal and zero-point expansion."]}, "run_times": {"this_property": ["Our DFT code, r²SCAN+rVV10 single point with density of states (60 atoms, 75 k-points, 363-point k-mesh for the density of states): 2.5 min on 16 vCPUs (Intel Xeon)."]}}